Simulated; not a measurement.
{"property": "adsorption energy", "adsorbate": "SiH2", "adsorbate_name": "silylene", "adsorbate_formula": "H2Si", "surface": "bare Mo(110)", "series": ["Adsorption of SiHx on bare Mo(110), changing the number of H", "Adsorption of SiH2 on the close-packed faces of bare metals, changing the metal", "Adsorption of SiH2 on the metals, nitrides and oxides that meet in selective deposition, changing the surface"], "definition": "The energy of the slab with one adsorbate, less those of the relaxed clean slab and the free adsorbate, so that a negative one means binding. It has no zero-point, thermal or spin–orbit term.", "method": "Plane-wave PAW DFT, with a dipole correction and Gaussian smearing of 0.2 eV, extrapolated to none. r²SCAN+rVV10 relaxed the slabs at a cutoff of 570 eV with a Γ-centred 3×3 mesh. rev-vdW-DF2, vdW-DF2 and RPBE each relaxed the lowest structure and its references again, with no search of its own (so a looser form may be lower in it) and with the slab scaled to its own lattice, at 510 eV (570 for vdW-DF2). The free adsorbate is in a box, at Γ with 0.01 eV of smearing. The DFT code's cutoffs are the middle of a smooth edge, and its single points have its search for lower electronic states. The slab's runs have no spin.", "slab": "The slab was cut from the bulk crystal, with 4 atomic layers. The lowest 2 are held at the bulk's places. Its cell has 64 Mo, and one adsorbate on one side, which is 0.89 per nm².", "search": "The learned potential PET-MAD with D3 and another learned potential proposed poses from 208 starts and 24 further moves. DFT took a few steps in 9 trials, and went on to relax 3. The search was for the whole molecule, and didn't look for its reactions, whose products may lie much lower. Starts were put in contact, so a barrier may lie between the gas and a structure here.", "known_errors": "Against 21 measured energies of atoms, CH₃, CO and NO on late transition metals, most at a higher coverage than ours, r²SCAN+rVV10 failed our check. It missed them by 0.55 eV on average (23% of their mean), always binding too strongly, and changes between like cases by 0.14 eV (38%). The other methods' errors in the energies were 20% in rev-vdW-DF2, 8% in vdW-DF2 and 8% in RPBE. For CO and NO alone r²SCAN+rVV10's error was 51%, and it put CO on another site on 4 of 5 metals where it is measured on top. None of those adsorbates had Si. Against the RPA on its own structures, on Cu, Ru, Mo and TiN, r²SCAN+rVV10 bound molecules more strongly by 0.42 eV on average (44%, in 38 cases), and atoms and radicals by 0.45 eV (12%, in 17). rev-vdW-DF2 did so by 21% and 13%. In 70 random cases, two searches that were at least as thorough as this one differed by over 0.05 eV in five (by up to 1.2 eV, or about 50%), and in a sixth only one of them found a minimum with the molecule whole. So a lower structure is missed in a few per cent or more. In 25 cases, 1.3 to 2 times the area moved the energy by 0.02 eV on average (1%), and 0.19 at most. On ten metallic faces two more held layers moved CO's and O's energies by 0.06 eV on average (2%), and by 0.13 at most.", "adsorption_energy_eV": {"r²SCAN+rVV10": -4.84, "rev-vdW-DF2": -4.35, "vdW-DF2": -3.33, "RPBE": -3.92}, "agreement": "The 4 functionals agree on the sign. They span 1.51 eV, or 31% of r²SCAN+rVV10's value.", "lower_product_from_another_start": {"about": "So in r²SCAN+rVV10 the whole adsorbate is at best metastable. The barrier to this wasn't calculated and may be high, and other products may lie lower.", "binding": "It is split into SiH (bonded to the surface's Mo) and H (bonded to the surface's Mo). Within the adsorbate 1 Si–H bond opened.", "energy_from_the_same_zero_eV": {"r²SCAN+rVV10": -5.05, "rev-vdW-DF2": -4.53, "vdW-DF2": -3.47, "RPBE": -4.07}}, "in_r²SCAN+rVV10": {"geometry": {"about": "A bond here is a distance within 0.4 Å of the sum of two covalent radii, or 0.3 Å with H.", "binding": "Its Si is bonded to 4 Mo of the surface; 1 of its H is bonded to 1 Mo of the surface.", "bonds_to_the_surface": {"adsorbate Si (which had bonds to 2 H) to surface Mo": {"ang": [2.47, 2.47, 2.79, 2.93], "bond_index_ICOBI": [0.48, 0.62, 0.4, 0.31]}, "adsorbate H (which had bonds to 1 Si) to surface Mo": {"ang": [1.83], "bond_index_ICOBI": [0.32]}}, "height_of_its_lowest_Si_over_the_outermost_Mo_ang": 1.87, "its_most_changed_bonds_free_and_adsorbed_ang": {"Si–H": [[1.523, 1.708], [1.523, 1.488]]}, "angles_free_and_adsorbed_deg": {"at its bonded Si": [[90.8], [92.4]]}, "largest_move_in_the_slab_but_for_H_ang": {"Mo": 0.09}, "shortest_distance_to_its_periodic_images_ang": 9.77}, "parts_of_the_energy_eV": {"straining_the_slab": 0.13, "straining_the_adsorbate": 0.21, "joining_the_two_in_those_shapes": -5.18}, "rVV10's_term_within_the_whole_eV": -0.23, "bader_charges_e": {"net_on_the_adsorbate's_atoms": -0.51, "at_its_closest_bonds_before_and_after": {"adsorbate H (which had bonds to 1 Si)": [-0.7, -0.57], "adsorbate Si (which had bonds to 2 H)": [1.39, 0.72], "surface Mo": [-0.07, 0.13]}}, "dipole_of_the_free_adsorbate_debye": 0.19, "work_function_clean_and_covered_eV": [4.74, 4.69], "d_band_centre_of_the_clean_site_from_the_fermi_level_eV": {"Mo": -0.22}, "vibrations": {"about": "Harmonic and unscaled. The slab is fixed but for atoms bonded to the adsorbate (unless 6.5 or more times as heavy as their partner), so some modes are partly the slab's. The zero-point change is with all of it fixed. The adsorbed list has only modes with over 12% of their kinetic energy on the adsorbate. Modes against the surface are rough, and those under 100 cm⁻¹ aren't listed.", "free_per_cm": [2041, 2038, 1010], "adsorbed_per_cm": [2175, 1561, 1070, 596, 452, 374, 290, 276, 126, 123], "change_of_zero_point_energy_on_adsorption_eV": 0.1}, "other_relaxed_structures": [{"binding": "Its Si is bonded to 3 Mo of the surface; 1 of its H is bonded to 1 Mo of the surface.", "closest_bonds": ["adsorbate Si (which had bonds to 2 H) to surface Mo, 2.50 Å", "adsorbate Si (which had bonds to 2 H) to surface Mo, 2.50 Å"], "energy_from_the_same_zero_eV": -4.71}], "structure": {"about": "In Å, from the slab's nearest atom, with z along the outward normal.", "cell_ang": [[10.891, 0.0, 0.0], [-3.63, 10.268, 0.0], [0.0, 0.0, 24.0]], "adsorbate": ["Si 1.00 1.28 1.85", "H 1.00 1.32 3.34", "H -0.20 0.07 1.82"], "nearest_atoms_of_the_slab": ["Mo 0.00 0.00 0.00", "Mo 1.86 2.64 -0.02", "Mo 2.75 0.06 0.05", "Mo -0.86 2.62 0.03", "Mo -2.72 0.05 -0.03", "Mo 0.96 -2.55 -0.03", "Mo -1.80 -2.55 -0.05", "Mo 0.94 1.32 -2.19", "Mo 4.57 2.59 -0.02", "Mo -0.90 -1.27 -2.18"]}}, "as_the_other_functionals_relaxed_it": {"rev-vdW-DF2": {"lattice_longer_by_percent": 0.1, "bond_from_its_Si_to_Mo_ang": 2.47}, "vdW-DF2": {"lattice_longer_by_percent": 2.7, "binding": "Its Si is bonded to 3 Mo of the surface; 1 of its H is bonded to 1 Mo of the surface.", "bond_from_its_Si_to_Mo_ang": 2.51}, "RPBE": {"lattice_longer_by_percent": 1.0, "bond_from_its_Si_to_Mo_ang": 2.49}}, "orbital_levels_from_the_vacuum_eV": {"about": "An empty level within 1.2 eV of the vacuum is left out.", "r²SCAN+rVV10": {"free_adsorbate": {"highest_filled": -6.02, "lowest_empty": -3.78}}}, "runs_below": "They are those on the slab with its adsorbate, and any that ran out of memory. The references' had like inputs, and are left out with their warnings. The first steps were stopped after six on purpose, which the DFT code can call a failure.", "run_times": ["relaxations with a learned potential, and not DFT (67 atoms): 21 s on one shared H100.", "search for poses with the learned potential PET-MAD-S 1.6.0 and D3 (67 atoms): 596 s on 16 vCPUs (AMD EPYC).", "r²SCAN+rVV10 first steps from several poses in the DFT code, 3 runs (67 atoms): 758 to 4,230 s each on 8 vCPUs (AMD EPYC, Intel Xeon).", "r²SCAN+rVV10 relaxation (67 atoms): 291 s on 8 vCPUs (AMD EPYC).", "r²SCAN+rVV10 forces at displaced structures, for vibrations, in the DFT code (67 atoms): 8,248 s on 8 vCPUs (Intel Xeon).", "r²SCAN+rVV10 single point, 3 runs (67 atoms): 304 to 728 s each on 8 vCPUs (AMD EPYC, Intel Xeon).", "rev-vdW-DF2 relaxation, 2 runs (67 atoms): 579 to 797 s each on 8 vCPUs (Intel Xeon).", "rev-vdW-DF2 single point, 2 runs (67 atoms): 118 to 618 s each on 8 vCPUs (AMD EPYC, Intel Xeon).", "vdW-DF2 relaxation, 2 runs (67 atoms): 267 to 968 s each on 8 vCPUs (Intel Xeon).", "vdW-DF2 single point, 2 runs (67 atoms): 109 to 254 s each on 8 vCPUs (AMD EPYC, Intel Xeon).", "RPBE relaxation, 2 runs (67 atoms): 286 to 552 s each on 8 vCPUs (AMD EPYC, Intel Xeon).", "RPBE single point, 2 runs (67 atoms): 116 to 184 s each on 8 vCPUs (Intel Xeon)."]}